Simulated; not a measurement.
{"formula": "YBiOSe2", "space_group": "P4/nmm", "property": "orbital make-up of the electronic states", "method": {"name": "r²SCAN+rVV10, with Löwdin's projections of the states", "program": "our DFT code", "known_error": "In our tests on 61 crystals, our DFT code and VASP agreed within 0.05 eV on a centre and 1 point on a share nine times in ten, but another choice of orbitals often changes a share by 10 to 60% of itself, and typically moves a centre by 0.1 eV, or by 0.3 for an early metal's d and 0.7 for a metal's p."}, "notes": ["Our DFT code projects the states on free atoms' orbitals, made orthogonal by Löwdin's method, and our own script averages over energy, so counts and shares are approximate.", "A shell's centre is the mean energy of the middle 80% of its filled states, over all its element's atoms, and its marks are the means around their 10% and 90% points. Its count includes its share of the bonds, so a formally empty shell has one too.", "What a shell has below the lowest energy that is counted, as in the 2s bands of N, O and F, is left out, so its count can be short.", "Energies are from the valence-band top, and states are counted down to −12 eV, or −17 for Bi 6s. A shell may have gaps between its marks, so its centre is a mean and needn't be a level. Weight in a distant band can pull a mark far out, and the centre too.", "The shares of the highest filled and the lowest empty state are means over any states that are degenerate with them. Those within 0.3 eV can differ, since a flatter band nearby can outweigh that state.", "The rest of the states lies in shells that aren't named, such as most elements' outer s, or in no orbital, as between the atoms. Most metals' empty p shells aren't projected on, so their neighbours' counts and shares take in part of that weight.", "The d shell of Y is wide enough to take in part of the neighbours' states, so its weight in the filled states can be too high.", "These states are calculated without spin–orbit coupling, which would split Bi 6p and Se 4p, and could mix or swap the make-up of the band edges.", "The remaining notes are on the crystal's structure and ground state.", "The ground state's two gaps alone don't show whether spin–orbit coupling has inverted the bands.", "Without spin–orbit coupling, the gap in r²SCAN+rVV10 of a compound of Pb, Bi or Po can be far wider than the real one, as it is in PbTe and Bi₂Te₃.", "With spin–orbit coupling a gap in r²SCAN+rVV10 is usually too narrow, unless the bands are inverted, so it needn't be nearer the real one than the gap without."], "structure": {"origin_choice": 2, "cell": {"a": 3.99, "c": 14.658}, "sites": [["Y", "2c", 0.25, 0.25, 0.0733], ["Bi", "2c", 0.25, 0.25, 0.6404], ["O", "2a", 0.75, 0.25, 0], ["Se", "2c", 0.25, 0.25, 0.4014], ["Se", "2c", 0.25, 0.25, 0.8208]], "relaxed_in": "r²SCAN+rVV10", "starting_structure": "a calculated one from the Alexandria database"}, "values": {"filled_shells": {"Y 4d": {"electrons_per_atom": 1.3, "centre_eV": -3.36, "lower_mark_eV": -4.6, "upper_mark_eV": -1.4}, "Bi 6s": {"electrons_per_atom": 1.9, "centre_eV": -10.52, "lower_mark_eV": -14.0, "upper_mark_eV": -3.6}, "Bi 6p": {"electrons_per_atom": 2.0, "centre_eV": -3.48, "lower_mark_eV": -5.1, "upper_mark_eV": -1.5}, "O 2p": {"electrons_per_atom": 4.9, "centre_eV": -3.23, "lower_mark_eV": -4.4, "upper_mark_eV": -1.8}, "Se 4p": {"electrons_per_atom": 4.6, "centre_eV": -2.21, "lower_mark_eV": -4.6, "upper_mark_eV": -0.7}}, "shares_within_0.3_eV_of_the_valence_band_top_percent": {"Se 4p": 72, "Bi 6s": 16, "Bi 6p": 6, "Y 4d": 2, "O 2p": 2, "the rest": 3}, "shares_within_0.3_eV_of_the_conduction_band_bottom_percent": {"Bi 6p": 62, "Se 4p": 18, "Bi 6s": 1, "Y 4d": 1, "O 2p": 1, "the rest": 17}, "shares_of_the_highest_filled_state_percent": {"Se 4p": 74, "Bi 6s": 20, "O 2p": 1, "Bi 6p": 1, "Y 4d": 1, "the rest": 1}, "shares_of_the_lowest_empty_state_percent": {"Bi 6p": 62, "Se 4p": 14, "Y 4d": 1, "Bi 6s": 1, "O 2p": 1, "the rest": 22}}, "ground_state": {"method": "r²SCAN+rVV10", "program": "our DFT code", "energy_above_hull_meV_per_atom": 56, "magnetic_order": "none"}, "run_times": {"this_property": ["Our DFT code, r²SCAN+rVV10 single point with density of states (10 atoms, 192 k-points, 784-point k-mesh for the density of states): 17 s on 16 vCPUs (AMD EPYC)."]}}